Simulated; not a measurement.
{"formula": "Zn4MnSe4S", "space_group": "Imm2", "property": "magnetic ground state among collinear orders", "method": {"name": "r²SCAN", "program": "dft", "known_error": "On insulators without a U in our tests, it told rightly whether a magnet has a net moment or is an antiferromagnet in 124 of 135, missed measured ordered moments by 0.4 μB on average, and gave an order to 9 of 22 that really have none. Its competing phases and elements may have used one too. Put on one zero, their energies agreed within 0.13 meV per atom in nine of ten, but about one magnetic run in fifty ended in another state."}, "notes": ["The moments are spins alone, and a site's is that within a sphere whose radius is about 0.4 of its atom's shortest bond."], "caution": "Some of these results are doubtful; see the notes after them.", "structure": {"cell": {"a": 3.992, "b": 19.918, "c": 5.66}, "sites": [["Zn", "4d", 0, 0.2011, 0], ["Zn", "4d", 0, 0.4024, 0.0028], ["Mn", "2a", 0, 0, 0.0317], ["Se", "4d", 0, 0.1, 0.7536], ["Se", "4d", 0, 0.3017, 0.7516], ["S", "2b", 0, 0.5, 0.7696]], "relaxed_in": "r²SCAN", "starting_structure": "a calculated one, made by putting other elements into a structure from the Materials Project or the Crystallography Open Database and relaxing it with the learned potential PET-OMat"}, "values": {"magnetic_order": "antiferromagnetic", "kind_of_order_is_decided_in_this_method": true, "net_moment_μB_per_formula_unit": 0.0, "site_moments_μB": {"Mn": [4.19, -4.19]}, "list_of_orders": [{"order": "the ground state's order (spins opposed in all of the Mn–Mn pairs at 4.00 Å, none at 5.66 Å and half at 10.55 Å)", "energy_meV_per_magnetic_atom": -48}, {"order": "spins opposed in all of the Mn–Mn pairs at 4.00 Å, all at 5.66 Å and half at 10.55 Å", "energy_meV_per_magnetic_atom": -47}, {"order": "spins opposed in none of the Mn–Mn pairs at 4.00 Å, all at 5.66 Å and half at 10.55 Å", "energy_meV_per_magnetic_atom": -2.2}, {"order": "spins opposed in none of the Mn–Mn pairs at 4.00 Å, none at 5.66 Å and all at 10.55 Å", "energy_meV_per_magnetic_atom": -0.3}, {"order": "parallel spins", "energy_meV_per_magnetic_atom": 0}]}, "ground_state": {"method": "r²SCAN", "program": "dft", "energy_above_hull_meV_per_atom": 13}, "notes_on_the_results": {"notes": ["By their coarse meshes of k-points, the list's energies can be several meV off.", "Spins are opposed in all of the Mn–Mn pairs at 3.99 Å and in none at 5.66 Å. The spins form alternating (110) layers, 3.9 Å apart.", "This is the lowest state found from five collinear starts. The list's distances and energies, per Mn, are from rougher runs with fewer k-points, on the structure relaxed from parallel spins. With the two compared states relaxed and with the full k-points, this state lies 50 meV per Mn below parallel spins.", "Without a U, the gap in r²SCAN of a compound with moments on an open d shell can be several times too narrow."]}}